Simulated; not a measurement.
{"formula": "MnPtZn2", "space_group": "Pmmn", "property": "magnetic ground state among collinear orders", "method": {"name": "r²SCAN", "program": "dft", "known_error": "On metals of V to Ni other than oxides and halides in our tests, it told rightly whether a magnet has a net moment or is an antiferromagnet in 82 of 96, made strong magnets' net moments 14% too large on average, and gave moments to 13 of 22 that have no magnetic order. Its competing phases and elements may have used any of our builds. Put on one zero, their energies agreed within 0.13 meV per atom in nine of ten, but about one magnetic run in fifty ended in another state."}, "notes": ["The moments are spins alone, and a site's is that within a sphere whose radius is about 0.4 of its atom's shortest bond.", "The values with spin–orbit coupling rest on a further run, with no atom moved and the spins started along c. All the others leave it out.", "Plain r²SCAN's moments in the antiferromagnetic metals that we tested were about right where the measured ones are large, but 1 to 2 μB too high where those are about 2 μB or less. Plain r²SCAN also gives moments, small or large, to many metals that have no magnetic order."], "caution": "Some of these results are doubtful; see the notes after them.", "values": {"magnetic_order": "antiferromagnetic", "kind_of_order_is_decided_in_this_method": true, "net_moment_μB_per_formula_unit": 0.0, "site_moments_μB": {"Mn": [3.92, -3.92], "Pt": [0.11, -0.11]}, "with_spin_orbit": {"sizes_of_spin_moments_μB": {"Mn": 3.9}}, "without_it_on_the_same_k_points": {"sizes_of_spin_moments_μB": {"Mn": 3.91}}, "list_of_orders": [{"order": "the ground state's order (spins opposed in half of the Mn–Mn pairs at 3.83 Å, none at 4.43 Å and none at 4.63 Å)", "energy_meV_per_magnetic_atom": -23}, {"order": "parallel spins", "energy_meV_per_magnetic_atom": 0}, {"order": "spins opposed in half of the Mn–Mn pairs at 3.83 Å, all at 4.43 Å and all at 4.63 Å", "energy_meV_per_magnetic_atom": 35}, {"order": "spins opposed in half of the Mn–Mn pairs at 3.83 Å, none at 4.43 Å and all at 4.63 Å", "energy_meV_per_magnetic_atom": 53}, {"order": "spins opposed in all of the Mn–Mn pairs at 3.83 Å, none at 4.43 Å and none at 4.63 Å", "energy_meV_per_magnetic_atom": 169}]}, "structure": {"origin_choice": 2, "cell": {"a": 4.429, "b": 5.505, "c": 4.656}, "sites": [["Mn", "2a", 0.25, 0.25, 0.1568], ["Pt", "2b", 0.25, 0.75, 0.1821], ["Zn", "4e", 0.25, 0.5033, 0.673]], "relaxed_in": "r²SCAN", "starting_structure": "a calculated one from the Open Quantum Materials Database"}, "ground_state": {"method": "r²SCAN", "program": "dft", "energy_above_hull_meV_per_atom": 0}, "notes_on_the_results": {"notes": ["By their coarse meshes of k-points, the list's energies can be several meV off.", "Learned potentials relaxed some other structures of this formula and put them higher, and DFT didn't calculate them, so one may still be lower.", "Spins are opposed in half of the Mn–Mn pairs at 3.82 Å and in none at 4.43 Å. The spins form alternating (012) layers, 2.1 Å apart.", "This is the lowest state found from ten collinear starts. The list's distances and energies, per Mn, are from rougher runs with fewer k-points, on the structure relaxed from parallel spins. With the two compared states relaxed and with the full k-points, this state lies 27 meV per Mn below parallel spins. The list leaves out further states, from +81 up.", "By our own fit to the orders' energies, the couplings compete. So a non-collinear order, which this search leaves out, is likely to be lower.", "In its magnetic order, a distortion strains the crystal by up to 0.5% and shifts atoms by up to 0.05 Å, which is averaged out in the structure that is given."]}}